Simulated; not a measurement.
{"formula": "Sc2NiPtC", "space_group": "P4/mmm", "property": "optical response and colour of a metal", "method": {"name": "r²SCAN", "program": "dft", "known_error": "In our tests on 21 metals, its reflectance near 633 nm missed the measured one by 4 percentage points in the median, but by 19 to 28 in copper, TiN and AuAl₂, and in an earlier test by 38 in VN."}, "notes": ["The spectrum is that of independent particles, without local fields or spin–orbit coupling. The free electrons' damping isn't calculated, but taken as 0.1 eV. The transitions between bands are smeared by 0.1 eV, and their lifetimes, which would smooth peaks and dips, are left out.", "A reflectance is a flat surface's at normal incidence, and the colour is that of its mirror reflection in daylight. They and ε are means over polarisations. The film is free-standing and has that mean ε, and the sunlight is AM1.5G. The sphere is far smaller than the wavelength, and a value for a range is a mean over photon energy. The dip is the lowest clear local minimum from 390 to 750 nm, and its place is only rough.", "The lowest plasmon is taken as the first energy at which ε₁ rises through zero with an ε₂ under 2, or under 5 if that zero is sharp. The strongest peak of energy loss can lie far higher. Over 8 eV ε₁ often grazes zero, so the plasmon can be many eV wide, and another zero could have counted. Its energy hasn't been tested against measurement."], "structure": {"cell": {"a": 4.556, "c": 3.585}, "sites": [["Sc", "2e", 0, 0.5, 0.5], ["Ni", "1a", 0, 0, 0], ["Pt", "1c", 0.5, 0.5, 0], ["C", "1b", 0, 0, 0.5]], "relaxed_in": "r²SCAN", "starting_structure": "a calculated one from the Alexandria database"}, "values": {"unscreened_plasma_energy_of_free_electrons_eV": 3.92, "least_unscreened_plasma_energy_over_polarisations_eV": 3.51, "polarisation_of_plasmon_and_onset": "along c", "lowest_plasmon_eV": 10.75, "interband_onset_eV": null, "reflectance_percent": {"450 nm": 42, "550 nm": 53, "633 nm": 49, "650 nm": 49}, "permittivity_at_633_nm": {"ε1": 0.88, "ε2": 15}, "dip_in_reflectance": {"wavelength_nm": 610, "reflectance_percent": 48}, "interband_ε2": {"0.5 eV": 40, "0.75 eV": 25, "1 eV": 29, "1.25 eV": 27, "1.5 eV": 19, "2 eV": 15, "3 eV": 7.8, "5 eV": 8.9}, "colour_CIELAB": {"L*": 77, "a*": -8, "b*": 9, "C*": 12}, "sunlight_absorbed_by_an_opaque_piece_percent": 44, "daylight_through_a_10_nm_film_percent": 28, "width_of_hyperbolic_range_eV": 0.0, "absorption_of_a_small_sphere_in_water_um2_per_um3": {"400 to 700 nm": 21, "700 to 1350 nm": 6.6}, "mean_interband_ε2_from_800_to_2500_nm": 27}, "ground_state": {"method": "r²SCAN", "program": "dft", "energy_above_hull_meV_per_atom": 73, "magnetic_order": "none"}, "notes_on_the_results": {"notes": ["The free electrons' plasma energy is 3.92 eV (3.5 across c and 4.6 along c). The plasmon is given for light polarised along c, where the crystal conducts best. That polarisation's ε₁ first rises through zero at 1.67 eV, but with an ε₂ of 12 that is too damped to count as a plasmon. The lowest zero that is sharp, or has little loss, is the plasmon at 10.75 eV.", "Up to 8 eV, the mean ε₂ of the transitions between bands has a local peak of 13 at 3.9 eV. For light polarised along c, the ε₂ of the transitions between bands is already over 1 at 0.3 eV, the lowest energy that is looked at, so no onset is given. A clear window, in which it stays under 1 just above the plasmon, is looked for only where the plasmon lies under 5 eV.", "At 633 nm, by axis, ε is −1.5 + 13i across c and 5.6 + 18i along c.", "Between 0.5 and 5 eV, a small sphere of it in water absorbs with its most prominent peak at 3.00 eV, where its cross-section for each volume is 30 μm² per μm³ and ε is −2.0 + 8.7i for the polarisation that absorbs most. By 5 eV that cross-section has risen further, to 51. The sphere's plasmon needs ε₁ near −3.5 and a small ε₂.", "From 4.43 eV to 5.21 eV, ε₁ is negative for one polarisation and positive for another, and that is the widest of several such stretches. But to count as hyperbolic it has to be larger in size than ε₂ in both, and no such range is 0.05 eV wide. Within that stretch it comes nearest at 4.92 eV, where ε is 1.7 + 8.4i across c and −3.4 + 8.4i along c."]}, "run_times": {"this_property": ["r²SCAN single point with independent-particle optics (5 atoms, 768 k-points, 384-point k-mesh for the optics, 77 bands, k·p interpolation between the k-points): 34 s on 4 vCPUs (AMD EPYC)."]}}